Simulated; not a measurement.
{"formula": "BaSr2Cr2O8", "space_group": "C2", "property": "dielectric response", "method": {"name": "r²SCAN+U (U = 1 eV on Cr) finite displacements for the vibrations and the Born charges, by forces and Berry phases, and HSE06 perturbation theory for the electronic permittivity, at 0 K, in its magnetic order", "program": "dft", "known_error": "In our tests of this method on magnetic insulators in which HSE06 gave a value, most of them with a U, the electronic permittivity was typically 5% from the measured one (12 crystals, whose mean errors reached 10%), and the static one typically 7% (15, many measured at room temperature, whose mean errors reached 21%)."}, "notes": ["Perturbation theory here doesn't take r²SCAN with spin, so the electronic permittivity is HSE06's, on the same structure.", "The indices and the reflectance, at normal incidence, hold well below the gap and above the vibrations, and the polarisability is by Clausius and Mossotti's relation. A single permittivity is a mean over directions, and the single index and the reflectance follow from the mean electronic permittivity. The principal indices are listed lowest first, and the birefringence is their spread.", "Tensors have x along a and y in the plane of a and b, and a Born tensor is that of the atom at its site's listed position, with a row for each direction of the field. An element's sites are numbered in the structure's order.", "The listed frequencies are harmonic, at Γ and transverse, with each degenerate set given once, and a negative one is imaginary. Stability away from Γ wasn't calculated.", "The remaining notes are on the crystal's structure and ground state.", "r²SCAN+U can choose the wrong magnetic order, or give one to a crystal that really has none.", "With a U, an order of the d orbitals can distort a crystal far more than it really does."], "caution": "Some of these results are doubtful; see the notes after them.", "structure": {"cell": {"a": 9.695, "b": 5.607, "c": 7.567, "beta": 115.17}, "sites": [["Ba", "2a", 0, 0, 0], ["Sr", "4c", 0.2042, 0.0135, 0.6134], ["Cr", "4c", 0.0916, 0.511, 0.7741], ["O", "4c", 0.0181, 0.2647, 0.3136], ["O", "4c", 0.0205, 0.7559, 0.3153], ["O", "4c", 0.1734, 0.5322, 0.0204], ["O", "4c", 0.2258, 0.5072, 0.6852]], "relaxed_in": "r²SCAN+U (U = 1 eV on Cr)", "starting_structure": "a calculated one, made by putting other elements into a structure from the Materials Project or the Crystallography Open Database and relaxing it with the learned potential PET-OMat"}, "values": {"static_permittivity": null, "electronic_permittivity": 3.72, "ionic_permittivity": null, "refractive_index": 1.93, "principal_refractive_indices": [1.923, 1.928, 1.937], "birefringence": 0.014, "reflectance_below_the_gap": 0.101, "electronic_polarisability_Å3_per_formula_unit": 21.1, "static_permittivity_tensor": null, "electronic_permittivity_tensor": [[3.72, 0, 0.01], [0, 3.7, 0], [0.01, 0, 3.75]], "born_charges_e": [{"site": "Ba", "mean": 2.91, "tensor": [[2.95, 0, -0.01], [0, 2.91, 0], [0, 0, 2.88]]}, {"site": "Sr", "mean": 2.83, "tensor": [[2.69, -0.02, 0], [-0.02, 2.7, 0.06], [0, 0.12, 3.09]]}, {"site": "Cr", "mean": 3.53, "tensor": [[3.68, 0.53, 0.07], [0.52, 3.24, -0.45], [0.11, -0.58, 3.66]]}, {"site": "O1", "mean": -1.9, "tensor": [[-1.74, 1.08, -0.21], [0.82, -2.63, 0.39], [-0.07, -0.2, -1.32]]}, {"site": "O2", "mean": -1.84, "tensor": [[-1.61, -0.66, -0.22], [-0.69, -2.48, -0.56], [-0.02, -0.24, -1.42]]}, {"site": "O3", "mean": -2.15, "tensor": [[-1.31, -0.1, -0.03], [-0.11, -1.06, 0.12], [-0.01, -0.06, -4.09]]}, {"site": "O4", "mean": -1.92, "tensor": [[-3.18, -0.01, 0.39], [-0.27, -1.23, 0.08], [-0.02, 0.26, -1.36]]}], "infrared_active_frequencies_cm-1": [-75, 53, 72, 82, 97, 101, 111, 112, 132, 134, 136, 153, 163, 178, 182, 200, 201, 208, 259, 279, 314, 326, 334, 351, 367, 370, 395, 430, 745, 746, 784, 785, 804, 845, 848, 865], "permittivity_that_each_adds": null, "other_optical_frequencies_cm-1": [], "highest_polar_longitudinal_frequency_cm-1": 934}, "ground_state": {"method": "r²SCAN+U", "program": "dft", "energy_above_hull_meV_per_atom": 1, "magnetic_order": "ferromagnetic", "kind_of_order_is_decided_in_this_method": false}, "notes_on_the_results": {"notes": ["The static permittivity is too unsure to count as a result. A vibration at Γ is imaginary, at 75i cm⁻¹, so in r²SCAN+U the crystal would distort, unless zero-point motion or heat holds it. The ions' response holds only at a minimum. Moving the atoms along the vibration at 75i cm⁻¹ would lower the space group to P1. From the electrons and the real vibrations alone, the static permittivity would be 21.6 along b, and from 10.7 to 30.0 in the plane of a and c, with a mean of 20.8.", "The lowest optical vibration's kinetic energy is 100% O, and the highest one's 81% O and 19% Cr.", "By site, the lowest vibration's kinetic energy is 36% O2, 33% O4 and 31% O1.", "Where the gap without exact exchange is narrow or closed, as it is here, HSE06's electronic permittivity can be far off.", "For comparison, the crystal was relaxed again and calculated wholly in PBEsol, with a U of 2.8 eV on Cr. Its volume there is 2.2% smaller. Its gap on the k-mesh is then 0.44 eV. That gives a mean electronic permittivity of 5.73 and no firm static one, with the lowest vibration at 79i cm⁻¹. That relaxation, and any run in PBEsol with phonons or Berry phases, count in this record's times, but not in its values.", "The remaining notes are on the crystal's structure and ground state.", "The crystal's relaxation began in space group R-3m with 13 atoms in the primitive cell, and didn't keep that symmetry.", "The magnetic order is undecided, since the lowest states are too close to rank with confidence.", "The gap depends on the order: in r²SCAN+U and on the same k-points, another state, with opposed spins and no net moment, has a gap that is 0.12 eV wider.", "In our tests on oxides of tetravalent or pentavalent Cr, so narrow a gap in r²SCAN with a U was typically a quarter of HSE06's. So it may be several times too narrow, though the only one that we could set against measurement was too wide."]}, "run_times": {"this_property": ["r²SCAN+U finite-difference Γ-point phonons with their ground state (13 atoms, 192 k-points, spin-polarised): 12 min on 16 vCPUs (AMD EPYC).", "r²SCAN+U single point with Berry-phase polarisation, 40 runs (13 atoms, 245 k-points, spin-polarised): 18 to 94 s each on 16 vCPUs (AMD EPYC), summing to 29 min.", "HSE06 single point (13 atoms, 48 k-points, spin-polarised): 3.5 min on 16 vCPUs (AMD EPYC).", "HSE06 DFPT permittivity and Born charges with their ground state (13 atoms, 48 k-points, further k-points of its own for the field's response, spin-polarised): 4.6 min on 32 vCPUs (AMD EPYC).", "PBEsol+U single point, 4 runs (13 atoms, spin-polarised): from 10 s (30 k-points, light settings) to 16 s (48 k-points) on 4 vCPUs (AMD EPYC), summing to 49 s.", "PBEsol+U single point, 2 runs (13 atoms, 240 k-points, spin-polarised): 16 to 20 s each on 16 vCPUs (AMD EPYC).", "PBEsol+U search for the lowest filling of the orbitals, 2 runs (13 atoms, spin-polarised, light settings): 8 s (16 k-points) and 1.7 min (15 k-points) on 4 vCPUs (AMD EPYC).", "PBEsol+U relaxation (13 atoms, 96 k-points, spin-polarised, 7 steps): 22 s on 16 vCPUs (AMD EPYC).", "PBEsol+U single point with band energies, 3 runs (13 atoms, 240 k-points, spin-polarised): from 13 s (bands at 15 k-points) to 33 s (bands at 188 k-points) on 16 vCPUs (AMD EPYC), summing to 66 s.", "PBEsol+U DFPT Γ-point phonons, permittivity and Born charges with their ground state (13 atoms, 240 k-points, further k-points of its own for the field's response, spin-polarised): 7.3 min on 16 vCPUs (AMD EPYC).", "Together these used 17 vCPU-hours."]}}